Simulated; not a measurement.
{"formula": "La4As2O4S5", "space_group": "P1", "property": "Pockels effect", "method": {"name": "r²SCAN perturbation theory for χ⁽²⁾, the Raman tensors, the Born charges and the vibrations at Γ, in a clamped cell at 0 K and at low optical frequency", "program": "The DFT code, with our own scripts for combining those by Veithen, Gonze and Ghosez's formula", "known_error": "In our tests on ten bulk crystals with gaps over 1.5 eV in r²SCAN, a main entry was typically 16% from the measured one and 0.6 to 1.3 times it, but three or four times off against films of AlN and GaN, and other entries were rougher."}, "notes": ["r is in Voigt's notation, with x along a and y in the plane of a and b. Symmetry gives the entries that aren't listed, and all change sign in the inverted crystal.", "Each largest value is over all polarisations of the light and directions of the field. The field's sense, which isn't given, is the one that makes r positive, and its parts' signs follow that.", "A field E changes the refractive index n by −n³rE/2.", "The electrons' and the ions' parts are given for the six largest entries only.", "The remaining notes are on the crystal's structure and ground state.", "The gap in r²SCAN is typically 20 to 30% too narrow, by our tests."], "caution": "The crystal's structure or ground state is in some doubt; see the notes after the results.", "values": {"largest_r_pm_per_V": 6.75, "largest_n3r_pm_per_V": 92.9, "largest_n3r_over_the_permittivity_along_the_field_pm_per_V": 4.89, "of_the_largest_r": {"light_polarised": "at θ = 76° from z and φ = −11° from x", "field": "at θ = 48° from z and φ = 5° from x", "electrons_part_pm_per_V": 1.27, "ions_part_pm_per_V": 5.47, "clamped_permittivity_along_the_field": 19.1, "vibrations_that_give_most": [{"frequency_cm-1": 47, "part_pm_per_V": 3.87, "kinetic_energy": "78% on S and 14% on La"}]}, "r_pm_per_V": {"r11": -4.5, "r13": -4.18, "r22": -3.03, "r51": -1.69, "r63": 1.66, "r23": 1.37, "r33": -1.33, "r21": 1.09, "r43": 1.05, "r32": 0.71, "r12": -0.58, "r61": 0.4, "r41": 0.31, "r52": 0.27, "r31": -0.26, "r62": -0.24, "r42": 0.11, "r53": -0.01}, "electrons_parts_pm_per_V": {"r11": -1.84, "r13": -0.3, "r22": -1.03, "r51": -0.34, "r63": -0.13, "r23": 0.22}, "ions_parts_pm_per_V": {"r11": -2.66, "r13": -3.88, "r22": -2.0, "r51": -1.35, "r63": 1.79, "r23": 1.15}, "refractive_indices_for_light_polarised": {"at θ = 87° from z and φ = −130° from x": 2.32, "at θ = 43° from z and φ = −37° from x": 2.393, "at θ = 47° from z and φ = 136° from x": 2.483}}, "structure": {"cell": {"a": 4.19, "b": 8.306, "c": 9.572, "alpha": 100.17, "beta": 104.66, "gamma": 92.24}, "sites": [["La", "1a", 0, 0, 0], ["La", "1a", 0.0089, 0.4961, 0.9889], ["La", "1a", 0.3453, 0.1878, 0.7309], ["La", "1a", 0.3503, 0.6951, 0.7333], ["As", "1a", 0.6344, 0.9479, 0.3474], ["As", "1a", 0.9014, 0.3907, 0.369], ["O", "1a", 0.4285, 0.4695, 0.8575], ["O", "1a", 0.4327, 0.9724, 0.8719], ["O", "1a", 0.926, 0.2172, 0.8624], ["O", "1a", 0.9342, 0.7253, 0.8667], ["S", "1a", 0.086, 0.1383, 0.3808], ["S", "1a", 0.5248, 0.2996, 0.1539], ["S", "1a", 0.7236, 0.7532, 0.1745], ["S", "1a", 0.7192, 0.423, 0.5729], ["S", "1a", 0.781, 0.8895, 0.5735]], "relaxed_in": "r²SCAN", "starting_structure": "a calculated one from the Materials Project"}, "ground_state": {"method": "r²SCAN", "program": "dft", "energy_above_hull_meV_per_atom": 47, "magnetic_order": "none"}, "notes_on_the_results": {"notes": ["The electrons' response keeps r²SCAN's own gap, which is about 2.1 eV on its k-mesh, though a mesh can miss the band edges. The cell is clamped, as above its acoustic resonances, so the part that a piezoelectric strain adds is left out.", "An assumed error of 0.06 eV/Å² in the force constants could change the largest r by about 0.93 pm/V.", "The product n³r is largest for about the same light and field as r.", "The ratio of n³r to the clamped permittivity along the field is largest for about the same light and field as r.", "The remaining notes are on the crystal's structure and ground state.", "The crystal's relaxation moved far from the starting structure."]}, "run_times": {"this_property": ["r²SCAN DFPT Raman tensors and χ⁽²⁾ with their ground state (15 atoms, 54 k-points, further k-points of its own for the field's response): 8.7 min on 16 vCPUs (Intel Xeon).", "r²SCAN DFPT Γ-point phonons, permittivity and Born charges with their ground state (15 atoms, 56 k-points, further k-points of its own for the field's response): 7 s on one H100 GPU.", "Together these used 2.3 vCPU-hours and 7 s of an H100."]}}